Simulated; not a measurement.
{"formula": "W5B21", "space_group": "P6_3/m", "property": "relaxed structure and ground state", "method": {"name": "r²SCAN+rVV10", "program": "dft", "spin_orbit_shift_from": {"band gap": "r²SCAN+rVV10+SOC", "formation energy": "r²SCAN+rVV10+SOC"}, "in_general": "The crystal is relaxed with density functional theory in a plane-wave PAW code, using r²SCAN+rVV10, with spin. That is r²SCAN, a meta-GGA functional, with the nonlocal rVV10 term for dispersion forces. DFT starts from a learned potential's guess (PET-MAD or PET-OMat) where that lies near the starting structure, and from the starting structure too where the guess goes far. A few collinear magnetic orders are tried wherever a moment survives, and the relaxation keeps the starting symmetry unless such an order lowers it. All this is at 0 K, for perfectly ordered crystals, without zero-point energy, spin–orbit coupling or a Hubbard U.", "caveats": ["The compound usually called WB₄ is really about WB₄.₂, with triangles of B in place of a third of the W on one site, at random. This is an ordered model of it. Stoichiometric WB₄, made under high pressure, is calculated apart."]}, "values": {"volume_Å3_per_atom": 8.47, "density_g_per_cm3": 8.64, "formation_energy_eV_per_atom": -0.227, "cohesive_energy_eV_per_atom": 6.93, "band_gap_eV": 0.0, "formation_energy_with_spin_orbit_eV_per_atom": -0.214, "band_gap_with_spin_orbit_eV": 0.0, "magnetic_order": "none"}, "structure": {"cell": {"a": 8.96, "c": 6.336}, "sites": [["W", "2a", 0, 0, 0.25], ["W", "2c", "1/3", "2/3", 0.25], ["W", "6h", -0.0017, 0.3353, 0.25], ["B", "6h", 0.5476, 0.3362, 0.25], ["B", "12i", 0.1107, 0.2226, 0.0019], ["B", "12i", 0.1108, 0.5539, -0.0049], ["B", "12i", 0.2197, 0.4437, -0.0036]], "relaxed_in": "r²SCAN+rVV10", "starting_structure": "a guess, made by ordering the partly filled sites of the structure that Lech et al. measured in 2015", "before_relaxation": {"space_group": "P6_3/m", "cell": {"a": 9.008, "c": 6.336}, "sites": [["W", "2a", 0, 0, 0.25], ["W", "2c", "1/3", "2/3", 0.25], ["W", "6h", 0, 0.3333, 0.25], ["B", "6h", 0.5479, 0.3333, 0.25], ["B", "12i", 0.1106, 0.2211, 0], ["B", "12i", 0.1122, 0.5561, 0], ["B", "12i", 0.2228, 0.4455, 0]]}}, "notes_on_the_results": {"notes": ["Relaxed W₅B₂₁: space group P6_3/m, 52 atoms in the primitive cell, 8.47 Å³ per atom, 8.64 g/cm³", "Neighbours: W1 and W2 have 12 B at 2.34 to 2.36 Å and 3 W at 2.99 to 3.01 Å. W3 has 14 B at 2.31 to 2.63 Å and 2 W at 2.99 and 3.01 Å. B1 has 6 B (2 at 1.81, 2 at 1.84 and 2 at 1.87 Å) and 2 W at 2.57 and 2.63 Å. B2 has 3 B (1 at 1.72 and 2 at 1.73 Å) and 4 W (1 at 2.34, 2 at 2.35 and 1 at 2.36 Å). B3 and B4 have 4 B at 1.70 to 1.84 Å and 3 W at 2.31 to 2.36 Å.", "Formation energy: −0.227 eV per atom, from bcc W (space group Im-3m) and α-rhombohedral B (space group R-3m).", "Magnetism: no moments. No lower state came from starting with parallel or opposed spins.", "Band gap (r²SCAN+rVV10): none, so it is a metal. The density of states at the Fermi level, averaged over about 0.1 eV, is 0.11 per eV per atom.", "In r²SCAN+rVV10 it is a metal with spin–orbit coupling and without it. The coupling hardly changes the density of states at the Fermi level, though the value then rounds to 0.12.", "In r²SCAN+rVV10 the coupling raises the formation energy by 0.013 eV per atom, to −0.214."]}, "run_times": {"this_calculation": ["The learned potential PET-MAD, first guess at the structure, which DFT may not use (52 atoms): 17 s on 4 vCPUs (Intel Xeon).", "r²SCAN+rVV10 single point, 11 runs: from 10 s (52 atoms, 96 k-points, light settings) to 42 s (52 atoms, 96 k-points, spin-polarised, light settings) on 16 vCPUs, summing to 3.8 min.", "r²SCAN+rVV10 relaxation (52 atoms, 150 k-points, 6 steps): 18 s on 16 vCPUs (AMD EPYC).", "r²SCAN+rVV10 single point with band energies (52 atoms, 150 k-points, bands at 96 k-points): 32 s on 16 vCPUs (AMD EPYC).", "r²SCAN+rVV10 single point with density of states (52 atoms, 80 k-points, 640-point k-mesh for the density of states): 30 s on 16 vCPUs (AMD EPYC).", "r²SCAN+rVV10+SOC single point with density of states (52 atoms, 80 k-points, 640-point k-mesh for the density of states): 90 s on 16 vCPUs (AMD EPYC).", "Together these used 1.8 vCPU-hours."]}}